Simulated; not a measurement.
{"reaction": "Ga(iPr-fmd) → Ga + iPr-fmd", "what": "Loss of iPr-fmd from (N,N'-diisopropylformamidinato)gallium as a radical, in the gas", "ligands": {"iPr-fmd": "N,N'-diisopropylformamidinato"}, "about": "Each species is calculated as one uncharged molecule in vacuum, in its lowest form found, whatever its form in a real solid, liquid or vapour. Molecules are chosen to fill series, and some have never been made.", "series": ["Loss of iPr-fmd from M(iPr-fmd) as a radical, in the gas", "Loss of X from GaX as a radical, in the gas"], "method": {"program": "The DFT code, in Gaussian basis sets, with all electrons and scalar relativity (X2C).", "structures": "Shapes, conformers and spins were searched with the learned potential OrbMol-v2. The lowest few of each spin were then relaxed in PBE0-D3(BJ), which also gave the harmonic vibrations. That used x2c-TZVPPall on C and H, and the energies' basis on other atoms.", "energies": "Single points on those structures, each with a search for lower electronic states, in x2c-TZVPPall (quadruple zeta from K on) with added diffuse functions, and with no counterpoise correction. Open shells are unrestricted, and so is a singlet where that lowers it. Each species has the spin that is lowest in ωB97M-V, which is the main method. ωB97M(2) is a double hybrid.", "CCSD(T)": "On restricted Hartree–Fock orbitals, in x2c-TZVPPall, plus MP2's change on going to x2c-QZVPPall with added diffuse functions. Hf to Hg instead have cc-pwCVTZ-PP and cc-pwCVQZ-PP, with core potentials. The valence is correlated, with any shells just under it, and the rest is frozen. It isn't extrapolated to a complete basis.", "thermal_terms": "An ideal gas at 1 bar, of rigid rotors with PBE0-D3(BJ)'s unscaled harmonic vibrations. The entropy of modes under about 100 cm⁻¹ is damped by Grimme's formula. Only one conformer counts, so entropies and free energies of floppy molecules are rough. All the methods share these terms, and the spin–orbit shift.", "charges_and_bond_orders": "Intrinsic charges and spin populations come from the DFT code's own form of intrinsic atomic orbitals, and bond orders are Wiberg–Mayer indices in similar orbitals.", "spin_orbit_coupling": "Only degenerate radicals' first-order lowering is counted, from their PBE0 orbitals, or for a free atom from the DFT code's built-in PBE atom."}, "check_against_measurements": "This reaction counts as unchecked, as the check had too few cases like it. On 36 measured main-group bond enthalpies (nearly all to H, halogens or alkyls, and none of them to Ga or In), ωB97M-V is off by a mean of 10 kJ/mol (3.1%), and passes the marks that were set beforehand.", "check_of_the_search": "Of 139 random reactions that were searched again, with 2.5 times the effort and other random starts, 0 of 263 species and 2 of 32 saddles came out over 4 kJ/mol lower. The largest fall in a barrier was 41 kJ/mol (13%). The reaction enthalpies moved by a mean of 0.1 kJ/mol (0.04%). That leaves out 1 whose repeat hadn't ended.", "products_less_reactants": {"enthalpy_at_298_K_kJ_per_mol": {"ωB97M-V": 349.0, "PBE0-D3(BJ)": 344.3, "r²SCAN-D4": 341.2, "ωB97M(2)": 359.6, "CCSD(T)": 354.5}, "agreement": "The 5 values agree on its sign. They span 18 kJ/mol, or 5% of ωB97M-V's.", "its_parts_kJ_per_mol": {"ωB97M-V electronic energy": 359.2, "spin–orbit shift": -7.1, "PBE0-D3(BJ) zero-point energy": -4.0, "heating to 298 K": 1.0}, "PBE0-D3(BJ)_entropy_at_298_K_J_per_mol_K": 134, "ωB97M-V_Gibbs_energy_at_1_bar_kJ_per_mol": {"298 K": 309, "500 K": 280, "700 K": 249}, "D3(BJ)_dispersion's_part_of_PBE0's_value_kJ_per_mol": 9.4}, "the_broken_bond_in_PBE0-D3(BJ)": {"ligand": "iPr-fmd", "binds": "by 2 of its 2 possible donor atoms", "distances_Å": {"Ga–N": [2.153, 2.155]}, "sum_of_those_bonds'_orders": 1.04, "ligand's_intrinsic_charge_e": -0.3, "ligand's_Bader_charge_e": -0.65, "electronic_energy_to_part_the_unrelaxed_fragments_kJ_per_mol": 370, "their_relaxation_afterwards_kJ_per_mol": {"the rest": 0, "the ligand": -17}}, "ceilings_on_the_rate": {"method": "A rough ceiling, as no path was searched: the equilibrium constant, times the rate at which the two products would rejoin if every collision of hard spheres 5 Å across did so, and at most kT/h. A barrier to rejoining, a change of spin or the need to line up makes the real rate lower, perhaps by powers of ten. It's the forward rate alone, in the high-pressure limit, so a small molecule at a reactor's pressure can be far slower, and a surface far faster. The rates aren't checked against measurements, and an error of 10 kJ/mol changes one 8-fold at 300 °C. The methods share their entropies, whose error can be tenfold too, and isn't in the spread.", "200 °C": {"log10_of_the_rate_per_s": {"ωB97M-V": -21.5, "PBE0-D3(BJ)": -21.0, "r²SCAN-D4": -20.7, "ωB97M(2)": -22.7, "CCSD(T)": -22.1}, "spread_across_methods_in_powers_of_ten": 2.0, "in_ωB97M-V": {"set_by": "the products' parting", "ΔH_kJ_per_mol": 350, "log10_of_the_prefactor_of_exp(−ΔH/RT)_per_s": 17.1}}, "300 °C": {"log10_of_the_rate_per_s": {"ωB97M-V": -14.8, "PBE0-D3(BJ)": -14.3, "r²SCAN-D4": -14.1, "ωB97M(2)": -15.7, "CCSD(T)": -15.3}, "spread_across_methods_in_powers_of_ten": 1.7, "in_ωB97M-V": {"set_by": "the products' parting", "ΔH_kJ_per_mol": 350, "log10_of_the_prefactor_of_exp(−ΔH/RT)_per_s": 17.1}}, "400 °C": {"log10_of_the_rate_per_s": {"ωB97M-V": -10.0, "PBE0-D3(BJ)": -9.6, "r²SCAN-D4": -9.4, "ωB97M(2)": -10.8, "CCSD(T)": -10.4}, "spread_across_methods_in_powers_of_ten": 1.4, "in_ωB97M-V": {"set_by": "the products' parting", "ΔH_kJ_per_mol": 351, "log10_of_the_prefactor_of_exp(−ΔH/RT)_per_s": 17.2}}}, "species": [{"species": "Ga(iPr-fmd)", "name": "(N,N'-diisopropylformamidinato)gallium", "formula": "C7H15GaN2", "spin": "singlet", "spins_tried": ["singlet", "triplet"], "starts_relaxed": {"by the learned potential": 38, "by DFT, until clearly higher": 3}, "in_PBE0-D3(BJ)": {"bonds_to_the_centre": [{"ligand": "iPr-fmd", "count": 1, "binds": "by 2 of its 2 possible donor atoms", "distances_Å": {"Ga–N": [2.153, 2.155]}, "sum_of_those_bonds'_orders": 1.04, "ligand's_intrinsic_charge_e": -0.3}], "angles_degrees": {"N–Ga–N": [62]}, "centre's_charge_e": {"intrinsic": 0.3, "Bader": 0.65}, "dipole_moment_D": 1.87, "highest_filled_level_eV": -5.87, "orbital_gap_eV": 4.79, "zero_point_energy_kJ_per_mol": 564.0, "entropy_at_298_K_J_per_mol_K": 476, "strongest_harmonic_infrared_bands_[cm⁻¹,km/mol]": [[1374, 187], [1631, 690], [2974, 207], [3121, 120], [3129, 119]], "atoms_Å": "Ga 0.000 0.000 0.000; C -3.505 0.096 -1.798; C -3.398 0.473 -0.327; C -3.979 -0.619 0.559; N -2.027 0.730 0.032; C -1.605 1.923 0.372; N -0.323 2.036 0.620; C 0.282 3.289 0.993; C 1.337 3.693 -0.026; C 0.881 3.195 2.389; H -4.541 -0.101 -2.081; H -3.119 0.895 -2.433; H -2.921 -0.806 -1.997; H -3.979 1.394 -0.165; H -5.020 -0.823 0.302; H -3.410 -1.544 0.434; H -3.929 -0.333 1.610; H -2.288 2.787 0.435; H -0.500 4.064 1.005; H 2.120 2.932 -0.078; H 1.805 4.642 0.245; H 0.899 3.795 -1.020; H 1.652 2.421 2.415; H 0.116 2.934 3.122; H 1.339 4.141 2.687"}}, {"species": "Ga", "name": "gallium atom", "formula": "Ga", "spin": "doublet", "⟨S²⟩_in_ωB97M-V": 0.753, "spins_tried": ["doublet", "quartet"], "in_PBE0-D3(BJ)": {"centre's_intrinsic_spin_population": 1.0, "dipole_moment_D": 0.0, "highest_filled_level_eV": -3.76, "orbital_gap_eV": 1.87, "zero_point_energy_kJ_per_mol": 0.0, "entropy_at_298_K_J_per_mol_K": 169, "atoms_Å": "Ga 0.000 0.000 0.000"}}, {"species": "iPr-fmd", "name": "the neutral radical of the N,N'-diisopropylformamidinato ligand", "formula": "C7H15N2", "smiles": "CC(C)[N]C=NC(C)C", "spin": "doublet", "⟨S²⟩_in_ωB97M-V": 0.785}], "run_times": ["search over shapes, conformers and spins, with the learned potential OrbMol-v2, 2 runs (24 to 25 atoms): 85 to 191 s each on 4 vCPUs (AMD EPYC).", "PBE0-D3(BJ) relaxations and vibrations, in the DFT code, 2 runs (24 to 25 atoms): 159 to 428 s each on 8 vCPUs (AMD EPYC).", "single points in four functionals, with PBE0's charges and bond orders, in the DFT code, 2 runs (24 to 25 atoms): 88 to 220 s each on 8 vCPUs (AMD EPYC).", "PBE0-D3(BJ) relaxations and vibrations, in the DFT code (1 atoms): 8 s on 4 vCPUs (AMD EPYC).", "single points in four functionals, with PBE0's charges and bond orders, in the DFT code (1 atoms): 12 s on 4 vCPUs (AMD EPYC).", "CCSD(T) in a triple-zeta basis, and MP2 in a quadruple-zeta one, in the DFT code, 2 runs (24 to 25 atoms): 26 to 64 s each on one H200.", "CCSD(T) in a triple-zeta basis, and MP2 in a quadruple-zeta one, in the DFT code (1 atoms): 7 s on 4 vCPUs (AMD EPYC).", "PBE0-D3(BJ) single points of the two unrelaxed fragments, in the DFT code (24 atoms): 11 s on 8 vCPUs (AMD EPYC)."]}